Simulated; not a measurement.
{"formula": "YSnF7", "space_group": "P2_1/c", "property": "spin–orbit splittings at the band edges", "method": {"name": "r²SCAN with spin–orbit coupling", "program": "dft", "known_error": "In our tests on 11 semiconductors with no atom heavier than tellurium, r²SCAN's split-off energies were typically 5% under the measured ones (in Carrier and Wei, arXiv:cond-mat/0403409), while its gaps are usually too narrow, and its spin splittings have had only one test against measurement (Sakano et al., arXiv:1205.3005)."}, "notes": ["The bands, and so the gap, were made self-consistent with spin–orbit coupling, with no atom moved.", "The crystal has an inversion, which with time reversal keeps every level twofold, so no band's spins are split.", "The remaining notes are on the crystal's structure and ground state.", "The gap of a halide in r²SCAN is typically 25 to 35% too narrow, by our tests."], "values": {"r²SCAN_gap_without_the_coupling_eV": 6.23, "r²SCAN_gap_with_the_coupling_eV": 6.23, "valence_top_at": "Γ", "conduction_bottom_at": "Γ", "valence_spin_splitting_meV": 0, "valence_spin_splitting_coefficient_α_eV_Å": 0, "conduction_spin_splitting_meV": 0, "conduction_spin_splitting_coefficient_α_eV_Å": 0}, "structure": {"cell": {"a": 8.868, "b": 5.563, "c": 11.966, "beta": 117.62}, "sites": [["Y", "4e", 0.1866, 0.2416, 0.2654], ["Sn", "4e", 0.2719, 0.7433, 0.0431], ["F", "4e", 0.0226, 0.7415, 0.9462], ["F", "4e", 0.0327, 0.5864, 0.7332], ["F", "4e", 0.2558, 0.5448, 0.1741], ["F", "4e", 0.2723, 0.0252, 0.1426], ["F", "4e", 0.2782, 0.055, 0.4553], ["F", "4e", 0.2908, 0.5492, 0.4171], ["F", "4e", 0.479, 0.2268, 0.3605]], "relaxed_in": "r²SCAN", "starting_structure": "a calculated one from the Materials Project"}, "ground_state": {"method": "r²SCAN", "program": "dft", "energy_above_hull_meV_per_atom": 0, "magnetic_order": "none"}, "notes_on_the_results": {"notes": ["Without the coupling, neither edge is a threefold level that lies clear of the other bands, so no split-off energy is given."]}, "run_times": {"this_property": ["r²SCAN+SOC single point with band energies (36 atoms, 24 k-points, with a search for the band edges over many further k-points): 37 s on 16 vCPUs (AMD EPYC)."]}}